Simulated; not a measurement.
{"formula": "AgPb2IrO6", "space_group": "R3", "property": "Bader charges", "method": {"name": "r²SCAN, with Bader's analysis of the density", "program": "our DFT code", "known_error": "In our tests on over 100 crystals, our DFT code's and VASP's mean charges of an element differed by 0.01 e in the median, and by about 0.3 e at most, in perchlorates, where our DFT code's match a calculation with all the electrons."}, "notes": ["Sites are numbered by element in the order of the structure's list, and are given only where an element's atoms differ by 0.05 e or more.", "A Bader charge is not an oxidation state: in a salt it's usually smaller, and in an alloy it also counts how the atoms share the space.", "Our own script averages the atoms' charges, and gives any maximum of the density on a bond between two like atoms of a non-metal or metalloid to those atoms.", "Electrons between the atoms, as in an electride, count as an atom's unless the density has a maximum there.", "The values leave out spin–orbit coupling.", "The remaining notes are on the crystal's structure and ground state.", "Without a U, r²SCAN can turn an insulating oxide or halide with moments into a metal.", "The magnetic orders were compared without spin–orbit coupling, which is strong on Ir, and can change which is lowest.", "r²SCAN can give a metal moments that are too large, or that the real one lacks, and can choose the wrong order."], "caution": "The crystal's structure or ground state is in some doubt; see the notes after the results.", "values": {"mean_charges_e": {"Ag": 0.76, "Pb": 1.65, "Ir": 2.07, "O": -1.02}, "charges_of_unlike_sites_e": {"Pb1": 1.75, "Pb2": 1.55}, "mean_basin_volumes_Å3": {"Ag": 17.5, "Pb": 18.6, "Ir": 11.2, "O": 12.6}}, "structure": {"cell": {"a": 5.741, "c": 14.878}, "sites": [["Ag", "3a", 0, 0, 0], ["Pb", "3a", 0, 0, 0.2214], ["Pb", "3a", 0, 0, 0.7417], ["Ir", "3a", 0, 0, 0.526], ["O", "9b", 0.0077, 0.7359, 0.6074], ["O", "9b", 0.0753, 0.3574, 0.1238]], "relaxed_in": "r²SCAN", "starting_structure": "a calculated one from the Alexandria database"}, "ground_state": {"method": "r²SCAN", "program": "our DFT code", "energy_above_hull_meV_per_atom": 67, "magnetic_order": "antiferromagnetic"}, "notes_on_the_results": {"notes": ["The remaining notes are on the crystal's structure and ground state.", "Against the structure on which the magnetic orders were first compared, the lowest one's relaxation strains the crystal by up to 1.3%.", "Spin–orbit coupling takes the ground state's density of states at the Fermi level from 0.22 to 0.44 per eV per atom.", "Spin–orbit coupling takes the ground state's largest spin moment from 0.57 to 0.32 μB."]}, "run_times": {"this_property": ["Our DFT code, r²SCAN single point with Bader charges (20 atoms, 392 k-points, spin-polarised): 3.1 min on 16 vCPUs (Intel Xeon)."]}}